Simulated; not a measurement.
{"material": "amorphous Ge₁₈S₈₂", "nominal_atomic_percent": {"Ge": 18.0, "S": 82.0}, "how_its_cells_were_made": "A learned potential (a NEP) cooled 6 melts of about 100 atoms (starting temperature 1200 K) at 0.7 K/ps, under 0.3 GPa, and another, PET-MAD, annealed them. VASP, in r²SCAN+rVV10 without spin, then relaxed each glass's atoms and volume at 0 K. The melts were cooled under a load, which was chosen to bring six trial glasses near their measured densities. So fast a quench leaves more disorder than a real glass has, and the composition may really crystallise or unmix.", "cell": "Number 3 of 6. One cell's values scatter about the glass's.", "atoms_in_the_cell": {"Ge": 18, "S": 82}, "structure": {"method": "A learned potential's quench, last relaxed in r²SCAN+rVV10 by our DFT code.", "cubic_cell_side_angstrom": 14.006, "positions_angstrom": {"Ge": [[3.77, 11.31, 1.54], [0.32, 1.41, 4.66], [5.9, 1.29, 0.75], [2.0, 10.04, 4.14], [5.73, 0.91, 6.96], [7.29, 0.3, 9.91], [6.25, 10.72, 10.26], [11.95, 7.43, 0.33], [13.59, 9.51, 6.49], [9.55, 7.27, 12.25], [1.54, 4.28, 3.07], [8.39, 0.28, 4.89], [0.31, 7.05, 4.57], [8.48, 0.26, 13.09], [11.85, 4.71, 12.12], [4.17, 13.29, 9.45], [2.29, 1.24, 7.43], [13.6, 10.36, 1.39]], "S": [[5.55, 10.24, 0.66], [6.47, 13.49, 13.59], [8.12, 8.1, 10.75], [3.96, 6.18, 1.25], [2.43, 8.62, 10.75], [5.24, 7.75, 9.24], [9.86, 5.27, 11.29], [4.7, 5.02, 4.67], [13.51, 9.72, 10.08], [2.47, 4.77, 1.07], [13.36, 5.43, 10.61], [12.23, 11.27, 6.57], [0.48, 11.34, 3.18], [13.13, 1.98, 13.61], [3.17, 13.41, 0.9], [7.89, 12.16, 9.8], [6.79, 8.87, 5.0], [13.59, 7.69, 7.83], [4.86, 8.3, 5.44], [0.85, 2.19, 2.63], [7.71, 1.82, 1.98], [4.96, 6.38, 6.17], [13.58, 5.33, 3.41], [4.99, 12.85, 7.41], [6.93, 9.36, 11.94], [8.58, 12.38, 6.09], [2.06, 13.93, 9.25], [12.72, 8.57, 4.65], [2.74, 4.33, 4.98], [11.67, 2.47, 12.23], [2.11, 7.9, 3.52], [3.96, 11.05, 3.76], [13.5, 12.59, 7.57], [2.03, 0.21, 5.48], [8.24, 5.38, 4.52], [12.31, 5.23, 0.22], [13.94, 3.19, 5.96], [7.8, 4.28, 6.35], [10.15, 7.87, 1.57], [12.76, 11.29, 11.22], [6.3, 1.13, 4.83], [9.22, 6.93, 7.1], [0.81, 11.17, 13.68], [13.83, 8.15, 1.23], [8.72, 1.39, 11.17], [4.23, 0.67, 2.12], [4.28, 11.56, 10.86], [4.18, 2.44, 7.45], [2.44, 10.04, 0.23], [5.25, 0.91, 10.5], [5.46, 2.93, 13.25], [5.69, 5.13, 1.66], [11.49, 11.1, 1.5], [11.36, 12.14, 9.99], [12.24, 13.6, 8.84], [2.21, 2.26, 12.52], [11.46, 13.22, 13.15], [11.46, 8.36, 12.39], [1.2, 5.28, 11.48], [8.76, 6.95, 0.34], [9.79, 6.53, 5.15], [1.51, 10.26, 9.93], [6.56, 4.52, 13.92], [0.48, 2.5, 7.83], [9.49, 11.62, 4.35], [7.11, 10.25, 1.99], [2.13, 3.53, 10.9], [0.58, 1.01, 12.53], [3.21, 7.64, 9.09], [5.99, 9.5, 8.4], [9.1, 1.95, 0.46], [1.72, 10.2, 6.34], [9.61, 12.36, 13.06], [12.57, 0.06, 4.35], [11.92, 13.08, 1.17], [0.94, 6.6, 6.71], [9.28, 4.89, 7.56], [8.66, 13.06, 3.04], [7.69, 1.29, 7.95], [7.12, 8.45, 3.01], [11.24, 1.48, 3.64], [9.96, 1.95, 5.15]]}}, "density": {"method": "The volume that VASP's r²SCAN+rVV10 gave after the learned potential's quench.", "known_error": "It was about 4% under the measured density in 32 chalcogenide glasses and films.", "g_per_cm3": 2.38}, "thermal_conductivity": {"method": "Calculated by the harmonic theory of Allen and Feldman, in r²SCAN+rVV10 without spin, by our plane-wave PAW DFT code. That relaxed the cell's atoms again at its volume, to 0.003 eV/Å, and found its force constants by perturbation theory, at 300 eV and Γ. They were interpolated to 4×4×4 wavevectors, with the long-ranged forces of the Born charges. A mode's diffusivity sums its couplings to the others by the heat flux, and we gave that sum's delta function a Gaussian's standard deviation of 0.64 meV, which is four spacings of the lower half of the modes. The modes have Bose–Einstein statistics, and the structure is frozen at every temperature. Anharmonicity, the long free paths of sound waves, any electrons' heat and a film's interfaces are left out.", "known_error": "It usually reads low, and it failed its check on changes. For about 35 chalcogenide glasses and films at room temperature, it gave a median of about 0.75 of the measured value, and 0.6 to 1.15 for eight in ten. Most bulk selenides read about 0.7, as did Ge₂Sb₂Te₅, the best-measured film, while one laboratory's films and two Te-rich glasses mostly read high. It followed the changes among bulk Ge–Ga–Se glasses, but among like tellurides it did worse than assuming none. Other temperatures are unchecked, and many such glasses soften or crystallise below 600 K.", "at_300_k_w_per_m_k": 0.165, "along_x_y_and_z_at_300_k_w_per_m_k": [0.197, 0.148, 0.149], "by_temperature_w_per_m_k": {"100 K": 0.135, "150 K": 0.15, "200 K": 0.158, "250 K": 0.162, "300 K": 0.165, "400 K": 0.168, "500 K": 0.169, "600 K": 0.17}}, "dielectric_response": {"method": "Perturbation theory in r²SCAN+rVV10 by our DFT code, on one shifted k-point, with the ions' part from the harmonic modes at Γ. One soft mode can dominate that part in a cell.", "known_error": "These weren't checked against measurements, and defect levels in a quenched cell's gap can inflate them. In 99 chalcogenide cells the electronic constant was a median 6% above that of a method in VASP, and the static one 9%.", "electronic_dielectric_constant": 4.46, "static_dielectric_constant": 5.42, "mean_born_charges_e": {"Ge": 2.44, "S": -0.54}}, "run_times": ["r²SCAN+rVV10 relaxation, perturbation theory with a field and Allen–Feldman sums in our DFT code (100 atoms): 499 s on 16 vCPUs (AMD EPYC)."]}